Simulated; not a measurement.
{"formula": "K3MgNp2O9", "space_group": "P-3m1", "property": "relaxed structure and formation energy", "method": {"name": "r²SCAN", "program": "dft", "known_error": "On compounds of Pa to Cm in our tests, with or without rVV10, it missed over 50 measured formation enthalpies by 0.07 to 0.08 eV per atom and 147 volumes by 2.2% on average."}, "notes": ["A learned potential took the relaxation's first steps, and DFT finished it. No distortion of lower symmetry was looked for, except any that an order of spins or orbitals brings, so the crystal may be unstable against one.", "The hull is built from a list of measured and predicted phases of these elements, in the same method. Most of those were relaxed by a learned potential and then loosely by DFT, which in a few left the potential's cell as it was.", "In our tests the cohesive energies of Th to Cm missed by up to 1 eV per atom.", "The states at the Fermi level are averaged over about 0.1 eV.", "A label such as K1 counts that element's sites, in the structure's order.", "The formation energy is relative to bcc K, hcp Mg, α-Np and O₂ molecules.", "Our list of phases has no other structure of this formula, so none was compared.", "A partly filled 5f shell has several states in r²SCAN, and a calculation can end in one that is up to 0.1 eV per atom above the lowest, with another gap and another ranking of the magnetic orders.", "The moments on neptunium are the spins alone, without the orbital moment, which opposes the spin and is usually as large or larger. The real moments on neptunium, and their order, may be quite different, or they may vanish.", "Neptunium has no stable isotope, so this crystal is radioactive.", "r²SCAN can give a metal moments that are too large, or that the real one lacks, and can choose the wrong order."], "structure": {"cell": {"a": 5.859, "c": 7.197}, "sites": [["K", "1a", 0, 0, 0], ["K", "2d", "1/3", "2/3", 0.3417], ["Mg", "1b", 0, 0, 0.5], ["Np", "2d", "1/3", "2/3", 0.8232], ["O", "3e", 0.5, 0, 0], ["O", "6i", 0.1718, 0.8282, 0.6714]], "relaxed_in": "r²SCAN", "before_relaxation": {"source": "a calculated one from the Alexandria database", "space_group": "P-3m1", "cell": {"a": 5.928, "c": 7.278}, "sites": [["K", "1a", 0, 0, 0], ["K", "2d", "1/3", "2/3", 0.3421], ["Mg", "1b", 0, 0, 0.5], ["Np", "2d", "1/3", "2/3", 0.8245], ["O", "3e", 0.5, 0, 0], ["O", "6i", 0.1724, 0.8276, 0.6723]]}}, "values": {"formation_energy_eV_per_atom": -2.671, "energy_above_hull_meV_per_atom": 58, "cohesive_energy_eV_per_atom": 5.24, "band_gap_eV": 0.0, "states_at_fermi_level_per_eV_per_atom": 0.74, "unenhanced_sommerfeld_coefficient_mJ_per_K2_per_mol_of_atoms": 1.76, "density_g_per_cm3": 5.9, "volume_Å3_per_atom": 14.26, "magnetic_order": "antiferromagnetic", "kind_of_order_is_decided_in_this_method": true, "net_moment_μB_per_formula_unit": 0.0, "dimensions_of_bonding": 3, "is_polar": false, "nearest_neighbours_Å": {"Np–O": 1.97, "Mg–O": 2.14, "K–O": 2.88}, "neighbours": {"K1": "12 O (6 at 2.93 and 6 at 2.94 Å) [KO₁₂ cuboctahedron]", "K2": "12 O (3 at 2.88, 6 at 2.93 and 3 at 2.98 Å) [KO₁₂ cuboctahedron]", "Mg": "6 O at 2.14 Å [MgO₆ octahedron]", "Np": "6 O (3 at 1.97 and 3 at 2.12 Å) [NpO₆ octahedron]", "O1": "2 Np at 2.12 Å (180° apart) and 4 K (2 at 2.93 and 2 at 2.98 Å)", "O2": "1 Np at 1.97 Å, 1 Mg at 2.14 Å and 4 K (1 at 2.88, 2 at 2.93 and 1 at 2.94 Å)"}, "shortest_distances_of_other_pairs_Å": {"K–Np": 3.47, "K–Mg": 3.57}, "lowest_mixture_of_other_formulas": [{"formula": "K2NpO4", "space_group": "I4/mmm", "share_of_atoms": 0.467, "formation_energy_eV_per_atom": -2.722, "structure_is_from": "the Materials Project"}, {"formula": "K2Np2O7", "space_group": "Imma", "share_of_atoms": 0.367, "formation_energy_eV_per_atom": -2.895, "structure_is_from": "Alexandria"}, {"formula": "MgO", "space_group": "Fm-3m", "share_of_atoms": 0.133, "formation_energy_eV_per_atom": -2.973, "structure_is_from": "the Materials Project"}, {"formula": "O2", "space_group": "C2/m", "share_of_atoms": 0.033, "formation_energy_eV_per_atom": -0.028, "structure_is_from": "the Materials Project"}], "energy_above_that_mixture_meV_per_atom": 58}, "notes_on_the_results": {"notes": ["Through its 6 O, Mg shares corners with 6 Np. Through its 6 O, Np shares corners with 3 Mg and 3 Np (Np–O–Np 180°). That count leaves out K.", "Any gap is under 0.05 eV. Its Fermi level lies less than 0.1 eV above a gap of about 0.5 eV, with 1 electron between them for every 15 atoms, and less than 0.1 eV below a gap of about 1.4 eV, with 1 hole between them for every 15 atoms. r²SCAN puts the filled 5f levels of neptunium too high and the empty ones too low, which can close a gap. Such salts are usually insulators, so the real crystal may well have a gap.", "Its bands and formation energy have no values with spin–orbit coupling, since the further runs for that didn't find the crystal's magnetic state again. Those runs have no gap, with the coupling or without it."]}, "run_times": {"relaxation_and_ground_state": ["The learned potential PET-OMat, first guess at the structure, which DFT may not use (15 atoms): 9 s on 4 vCPUs (AMD EPYC).", "r²SCAN single point, 6 runs (15 atoms): from 11 s (144 k-points, light settings) to 48 s (100 k-points, spin-polarised, light settings) on 4 vCPUs, summing to 2.7 min.", "r²SCAN single point, 24 runs (spin-polarised): from 5 s to 91 s (both of those: 15 atoms, 100 k-points, light settings) on 16 vCPUs, summing to 15 min.", "r²SCAN relaxation (15 atoms, 240 k-points, spin-polarised, 6 steps): 34 s on 16 vCPUs (AMD EPYC).", "r²SCAN single point with band energies (15 atoms, 525 k-points, bands at 117 k-points, spin-polarised): 44 s on 16 vCPUs (AMD EPYC).", "r²SCAN single point with density of states (15 atoms, 100 k-points, 800-point k-mesh for the density of states, spin-polarised): 1.8 min on 16 vCPUs (Intel Xeon).", "r²SCAN+SOC single point with density of states (15 atoms, 100 k-points, 800-point k-mesh for the density of states): 84 s on 16 vCPUs (AMD EPYC).", "Together these used 5.5 vCPU-hours."]}}